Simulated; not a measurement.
{"formula": "CaRh4As3", "space_group": "P4/mmm", "property": "electric field gradients and quadrupole couplings", "method": {"name": "r²SCAN", "program": "dft", "known_error": "In our tests on 74 crystals, 83 quadrupole couplings of various elements lay typically 10% from the measured ones, and within 25% four times in five, though small ones can be far off."}, "notes": ["The gradients are for atoms at rest. Vzz is the tensor's principal value of largest size. A coupling is the size of eQVzz/h, for the isotope's tabulated quadrupole moment Q (Stone, IAEA, INDC(NDS)-0833, 2021). A site's number counts its element's sites in the structure's order."], "caution": "Some of these results are doubtful; see the notes after them.", "structure": {"cell": {"a": 4.084, "c": 8.094}, "sites": [["Ca", "1a", 0, 0, 0], ["Rh", "4i", 0, 0.5, 0.3215], ["As", "1b", 0, 0, 0.5], ["As", "2h", 0.5, 0.5, 0.1609]], "relaxed_in": "r²SCAN", "starting_structure": "a calculated one from the Alexandria database"}, "values": {"sites": {"Ca": {"Vzz_1e21_V_per_m2": -1.21, "asymmetry": 0.0, "isotope": "43Ca", "quadrupole_coupling_size_MHz": 1.2, "highest_NQR_line_MHz": 0.256}, "Rh": {"Vzz_1e21_V_per_m2": -0.4, "asymmetry": 0.81}, "As1": {"Vzz_1e21_V_per_m2": 0.2, "asymmetry": 0.0, "Vzz_axis": "along c", "isotope": "75As", "quadrupole_coupling_size_MHz": 1.53, "highest_NQR_line_MHz": 0.763}, "As2": {"Vzz_1e21_V_per_m2": 9.25, "asymmetry": 0.0, "Vzz_axis": "along c (towards a neighbouring As)", "isotope": "75As", "quadrupole_coupling_size_MHz": 69.6, "highest_NQR_line_MHz": 34.8}}}, "ground_state": {"method": "r²SCAN", "program": "dft", "energy_above_hull_meV_per_atom": 38, "magnetic_order": "none"}, "notes_on_the_results": {"notes": ["At As1, a coarser mesh of k-points changes the gradient by 6%.", "By Löwdin's projections, As1's p orbital along the axis of Vzz holds 1.14 electrons, and the two across it 1.15 each on average; As2's p orbital along the axis of Vzz holds 1.06 electrons, and the two across it 1.24 each on average. These counts move charge from anions to cations, so they compare only between sites with like neighbours, and to about 0.03 electron. In our tests an imbalance of under 0.2 electron followed the gradient poorly.", "At Ca and Rh, a coarser mesh of k-points may change the gradient by up to a quarter, or by 0.04 × 10²¹ V/m² where it is small.", "Where the asymmetry is near 1, Vzz's sign and axis say little."]}, "run_times": {"this_property": ["r²SCAN single point with electric field gradients (8 atoms, 2,744 k-points): 12 s on 16 vCPUs (AMD EPYC).", "r²SCAN single point with electric field gradients (8 atoms, 1,352 k-points): 25 s on 4 vCPUs (AMD EPYC).", "r²SCAN single point (8 atoms, 648 k-points): 24 s on 4 vCPUs (AMD EPYC).", "Together these used 6.5 vCPU-minutes."]}}